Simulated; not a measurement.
{"formula": "GaAs", "space_group": "P6_3mc", "property": "point defect", "of": {"defect": "interstitial As"}, "method": {"name": "HSE06 supercell at one k-point, with the atoms held where r²SCAN left them after a search in PBEsol, and corrected for its size", "program": "VASP 6.6.1, with our DFT code for the band gap and the permittivities, and pydefect 0.10.1 for the correction", "known_error": "This sort of defect wasn't checked systematically, but donors' levels deeper than 0.1 eV were 0.3 eV from measured ones on average, and anion vacancies' 0.5 eV."}, "notes": ["Charges from +1 to −3 were calculated, in a supercell of 48 atoms whose images lie 10.4 Å apart. There, at one mean-value k-point, away from Γ, VASP relaxed 21 defect structures with PBEsol, and then, with r²SCAN, the best at each charge that the defect held. A relaxation stops, often at its first step in the second functional, once it is predicted to gain under 4 meV more in the first or 8 meV in the second, and that gain is counted. One that runs out of steps may have up to 50 meV left. The size correction (after Kumagai and Oba) uses a static permittivity of 12.7 to 13.4 by axis.", "Each charge's spin was chosen at a k-point that splits degenerate levels, and in PBEsol unless another came close there, so a higher one may be the true one. Only the nearest neighbours are listed, so longer bonds may be left out."], "structure": {"cell": {"a": 3.994, "c": 6.587}, "sites": [["Ga", "2b", "1/3", "2/3", 0], ["As", "2b", "1/3", "2/3", 0.3739]], "relaxed_in": "r²SCAN", "starting_structure": "a calculated one from the Open Quantum Materials Database"}, "values": {"host_band_gap_eV": 1.34, "stable_charges": [1, 0, -1], "transition_levels": [{"charges": "+1/0", "above_valence_band_eV": 0.5, "below_conduction_band_eV": 0.85}, {"charges": "0/-1", "above_valence_band_eV": 0.99, "below_conduction_band_eV": 0.35}]}, "ground_state": {"method": "r²SCAN", "program": "our DFT code", "energy_above_hull_meV_per_atom": 11, "magnetic_order": "none"}, "notes_on_the_results": {"notes": ["VASP then ran HSE06 on three of the defect's structures and on the perfect cell, with the atoms held. Those are the states that were stable in r²SCAN or might become so, and the hybrid hasn't tested any other charge. The valence-band top is the perfect cell's highest level, moved by r²SCAN's step from its k-point to the true top, and the gap of 1.3 eV is HSE06's by our DFT code.", "As the Fermi level rises through the gap, the defect's charge goes from +1 to 0, then −1. (+1/0) lies 0.50 eV above the valence-band top and 0.85 eV below the conduction-band bottom. (0/−1) lies 0.99 eV above the valence-band top and 0.35 eV below the conduction-band bottom.", "Counting from the valence-band top, the study from r²SCAN's energies, in the same gap, has (+1/0) at 0.37 eV; (0/−1) at 0.89 eV.", "At a charge of −1, it has 3 Ga at 2.34 to 2.63 Å and 1 As at 2.52 Å, and one As atom has moved 1.4 Å away from it. At a charge of 0, with one unpaired electron and 59% of the atoms' spin on two As, it has 3 Ga at 2.38 to 2.62 Å and 1 As at 2.44 Å, and one As atom has moved 1.4 Å away from it. At a charge of +1, it has 2 As at 2.40 to 2.74 Å and 2 Ga at 2.43 to 2.63 Å, and one As atom has moved 1.1 Å away from it.", "The remaining notes are on the crystal's structure and ground state.", "The crystal lies 11 meV per atom above another structure of this formula, a measured one (COD 9008845) in space group F-43m.", "At its size, the gap in r²SCAN is typically 20 to 40% too narrow, by our tests, and can be under half the real one."]}, "run_times": {"this_property": ["Our DFT code, r²SCAN single point (4 atoms, 144 k-points): 5 s on 4 vCPUs (AMD EPYC).", "Our DFT code, HSE06 single point with band energies (4 atoms, 196 k-points, bands at 1 k-point): 20 s on 16 vCPUs (AMD EPYC).", "Our DFT code, r²SCAN single point with band energies (4 atoms, 320 k-points, bands at 4 k-points): 7 s on 4 vCPUs (AMD EPYC).", "Our DFT code, r²SCAN DFPT Γ-point phonons, permittivity and Born charges with their ground state (4 atoms, 320 k-points, 1,152-point k-mesh for the density and further k-points of its own for the field's response): 88 s on 4 vCPUs (AMD EPYC).", "pydefect, finite-size charge corrections, 25 runs: 2 to 4 s each on 4 vCPUs, summing to 64 s.", "Its runs, timed or not, include those on the perfect crystal, and the semilocal search for the defect's structures."]}}